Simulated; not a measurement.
{"formula": "Mg2Sc3CrS8", "space_group": "R-3m", "property": "altermagnetism and spin splitting", "method": {"name": "r²SCAN", "program": "dft", "known_error": "Its classing of a given order agreed with a second analysis for all 137 antiferromagnets in our tests, so it is as sure as the calculated order and structure."}, "notes": ["These values belong to the calculated collinear order, which may well not be the real one, and another order would have others.", "In the calculated order, spins are opposed in all of the Cr–Cr pairs at 7.44 Å and in none at 7.47 Å. The real crystal's pattern can be another.", "The remaining notes are on the crystal's structure and ground state.", "r²SCAN can choose the wrong magnetic order, or give one to a crystal that really has none."], "caution": "The crystal's structure or ground state is in some doubt; see the notes after the results.", "structure": {"cell": {"a": 7.471, "c": 18.196}, "sites": [["Mg", "6c", 0, 0, 0.3743], ["Sc", "9d", 0.5, 0, 0.5], ["Cr", "3a", 0, 0, 0], ["S", "6c", 0, 0, 0.242], ["S", "18h", 0.1523, 0.8477, 0.0817]], "relaxed_in": "r²SCAN", "starting_structure": "a calculated one from the Materials Project"}, "values": {"is_altermagnet": false, "largest_spin_moment_within_a_sphere_μB": 2.8}, "ground_state": {"method": "r²SCAN", "program": "dft", "energy_above_hull_meV_per_atom": 21, "magnetic_order": "antiferromagnetic"}, "notes_on_the_results": {"notes": ["It isn't an altermagnet, since a translation takes one spin's atoms to the other's, which makes the two spins' bands the same at every k-point. None of the orders that were searched is one.", "The remaining notes are on the crystal's structure and ground state.", "Without a U, the gap in r²SCAN of a compound with moments on an open d shell can be several times too narrow."]}}